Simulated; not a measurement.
{"formula": "InSe", "space_group": "R3m", "property": "relaxed structure and ground state", "method": {"name": "rev-vdW-DF2", "program": "VASP 6.6.1", "in_general": "The crystal is relaxed with density functional theory in VASP, a plane-wave PAW code, using rev-vdW-DF2, a nonlocal van der Waals functional, with spin. DFT starts from a learned potential's guess (PET-MAD or PET-OMat) where that lies near the starting structure, and from the starting structure too where the guess goes far. A few collinear magnetic orders are tried wherever a moment survives, and the relaxation keeps the starting symmetry unless such an order lowers it. All this is at 0 K, for perfectly ordered crystals, without zero-point energy, spin–orbit coupling or a Hubbard U. VASP gives the energies, forces and stresses, and our own optimiser moves the atoms and the cell, with the stress corrected for the finite cutoff."}, "values": {"volume_Å3_per_atom": 29.83, "density_g_per_cm3": 5.39, "formation_energy_eV_per_atom": -0.486, "band_gap_eV": 0.16, "least_direct_gap_eV": 0.16, "magnetic_order": "none"}, "structure": {"cell": {"a": 4.056, "c": 25.126}, "sites": [["In", "3a", 0, 0, 0], ["In", "3a", 0, 0, 0.1116], ["Se", "3a", 0, 0, 0.2822], ["Se", "3a", 0, 0, 0.4962]], "relaxed_in": "rev-vdW-DF2", "starting_structure": "a calculated one from the Materials Project", "before_relaxation": {"space_group": "R3m", "cell": {"a": 4.047, "c": 25.826}, "sites": [["In", "3a", 0, 0, 0], ["In", "3a", 0, 0, 0.1085], ["Se", "3a", 0, 0, 0.2845], ["Se", "3a", 0, 0, 0.4906]]}}, "notes_on_the_results": {"notes": ["Relaxed InSe: space group R3m, 4 atoms in the primitive cell, 29.83 Å³ per atom, 5.39 g/cm³", "Neighbours: In1 has 3 Se at 2.67 Å and 1 In at 2.80 Å [InSe₃, with angles of 99°]. In2 has 3 Se at 2.67 Å and 1 In at 2.80 Å [InSe₃, with angles of 99°]. Se1 has 3 In at 2.67 Å. Se2 has 3 In at 2.67 Å.", "The strongest bonds, judged by their lengths, form layers, and the shortest contact between those is Se–Se at 3.80 Å.", "Formation energy: −0.486 eV per atom, from tetragonal In (space group I4/mmm) and trigonal Se (space group P3_121).", "Magnetism: no moments survive from a start with parallel spins.", "Band gap (rev-vdW-DF2): 0.16 eV, direct, at the zone-boundary point k = (0, 0, 1.5). Here k is in the reciprocal axes of the conventional cell."]}, "run_times": {"this_calculation": ["VASP, rev-vdW-DF2 single point (4 atoms, 49 k-points, spin-polarised, light settings): 17 s on 16 vCPUs (Intel Xeon).", "The learned potential PET-OMat, finite-difference Hessian to precondition DFT's relaxation, 2 runs (4 atoms): 9 to 15 s each on 4 vCPUs (Intel Xeon).", "VASP, rev-vdW-DF2 relaxation, 2 runs (4 atoms): 65 s (49 k-points, 4 steps) and 90 s (242 k-points, 3 steps) on 16 vCPUs.", "VASP, rev-vdW-DF2 single point with band energies (4 atoms, 242 k-points, bands at 246 k-points): 88 s on 16 vCPUs (AMD EPYC).", "Together these used 71 vCPU-minutes."]}}